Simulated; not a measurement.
{"film": "amorphous In–Ga–Zn oxide (In:Ga:Zn = 1:1:4)", "defect": "one added H", "series": "Added H atoms in amorphous In–Ga–Zn oxide (In:Ga:Zn = 1:1:4), from site to site", "method": "Plane-wave PAW DFT in our DFT code, at the one k-point (¼, ¼, ¼) and at the film's own fixed lattice. r²SCAN found the structures, with the middle of a smooth cutoff at 330 eV in the searches and then at 540 eV. HSE06, DD-PBE0 and HISS are single points at those structures, at 510 eV. DD-PBE0 has 1/ε∞ = 0.272 of exact exchange, by the film's calculated ε∞, and HISS is a double range-separated hybrid. An even number of electrons was relaxed without spin, and then tested for a lower magnetic state in r²SCAN, but in the hybrids only at saddles with a narrow gap. \"HSE06, relaxed\" is no single point, but has each structure converged again in HSE06. At each charge DFT relaxed starting structures about the site, and for a full shell that stayed there a learned potential proposed more. The lowest form at the site was taken, which needn't be the lowest in the cell. Where hops were searched, it then settled, step by step, into any lower minimum that it reaches with its electrons kept, either over less than 0.2 eV or, if that minimum is no hop away, by a way no higher than its lowest hop. Values are for the settled form unless they say otherwise. H was searched throughout one sphere, of radius 3.5 Å about an O, so its forms lie at different places. At +1 it's a hydroxyl. At −1 it was searched as H⁻ on metal, and separately as a hydroxyl beside two electrons that metals trap within 4.2 Å of the H, and a level takes the lower of those in each method unless it says otherwise. That second search mostly began by drawing two metals together as the O between them made way. It had no learned potential, hops or settling, so how fast its form arises is unknown, and charge 0 wasn't started from it. A hop moves an O or H by over 1.5 Å to another site, or changes what an H is bonded to. It keeps any trapped electrons at every minimum and saddle on its way, and in r²SCAN has a barrier back of at least 0.15 eV. Its barrier is r²SCAN's highest saddle over the start, with no zero-point energy or correction for images. Where it has several, those within 0.1 eV of that one were tested too, and some lower ones, as where its prefactor is large. Its rate adds the waiting time over any of them that lengthens the wait by a quarter or more in some method. An untested one may still be the slowest. A rate is along that one way, and counts no time in any minimum but the start. A hop's end may fall further. A single hop may be undone, so these aren't the activation energies of diffusion. Climbing-image nudged elastic bands (NEBs) ran towards the likeliest neighbouring minima. A saddle was sought at each hump, and any that converged was relaxed down both sides, until saddles, or NEBs with no hump, joined the two ends, or a few rounds had run. The lowest hops found are given, with each sort of end in turn. Rates are from harmonic transition-state theory with quantum modes and no thermal expansion, times Skodje and Truhlar's tunnelling factor for a parabolic barrier. A prefactor is one saddle's rate divided by exp(−barrier/kT), so it includes the zero-point energy, which the barrier leaves out. Every method's rate has r²SCAN's prefactor, in which any other mode within 15 cm⁻¹ of zero counts as 15. The modes are the whole cell's, at the lower cutoff. Structures and charges are r²SCAN's. In, Ga and Zn count as bonded to O within 2.65, 2.35 and 2.5 Å, and to H within 2.45, 2.2 and 2.25. A bond to O is broken or made if it passes that by 0.15 Å on both sides. Coordinates are in Å from the O, the vacant site, the H or the middle of two H.", "film's_making": "The film is modelled by 6 cubic, periodic and stoichiometric cells of 156 atoms, with no surface and no hydrogen of their own. A learned potential cooled each from a melt, at 10 K/ps from 1,900 to 700 K, at no pressure. 2 more of this film's cells were dropped for beginning to crystallise. r²SCAN relaxed the cells to zero pressure, though a cube keeps a shear stress of about 1 GPa, and aged them: it put a vacancy (neutral, and +2) or a proton at each O, or a hydride beside each metal atom, relaxed, undid that and relaxed again, and kept any form that was over 0.04 eV lower with no O–O or metal–metal bond. A wider search can still find lower ones. A sputtered or ALD film isn't made so, and its structure may differ.", "known_errors": "At 34 sites r²SCAN's search was repeated with twice the effort and another seed. Of their 50 lowest barriers, 37 stayed within 0.05 eV. The rest moved by a median of 24%, and three several-fold, mostly as the defect began in another form. At the full cutoff and with opposite finite differences, 12 hops' r²SCAN prefactors moved by 0.08 of a decade (root mean square; 20%), but the harmonic approximation itself wasn't tested. Converged again in cells eight times as large, in r²SCAN at the lower cutoff, 61 barriers moved by 0.10 eV (root mean square; 12% of their mean), and most where the defect rearranges the film widely. Nine more had saddles whose filled level lay over r²SCAN's conduction edge or within 0.3 eV of it, and at least four of those ionised. Even with their electrons kept at the defect, the nine fell by 25% on average (17% in HSE06 at those structures), and two by over 75%. At the same structures, 31 r²SCAN barriers differed in VASP by 0.05 eV (root mean square; 6%). Against the RPA at the same structures, 36 barriers of defects with H were on average 12% lower in r²SCAN, and 7 to 8% in HSE06 and DD-PBE0, while HISS's scattered by 12%. For 24 of bare vacancies, the root mean square difference was 5% in HSE06 and DD-PBE0, 10% in r²SCAN and 14% in HISS. ", "lab_check": "We found no measurement of single hops in a film, or of H⁻'s, so only H⁺'s long-range diffusion was tested. For H⁺ in crystalline In₂O₃, HSE06's diffusivity at 450 °C was 6 times the measured one, within our bar of 30 times, but its activation energy was 44% (0.21 eV) too high, which misses our bar of 25%. In amorphous InGaZnO₄, HSE06's diffusivity (a geometric mean of eight cells) was off from four measured ones by a factor of 12 (from the logarithms' root mean square), within the bar of 30, being about 12 times too low at 100 °C and 19 times too high at 400. Its activation energy was 54% (0.44 eV) over the slope through those four, which misses the bar of 25%, and the other methods' were 46 to 68% over. The search was widened after the first comparison, in which HSE06 had a factor of 14 and 61%. The four are from one study, by way of a later paper's figure, of films rich in H whose ratio we took to be 1:1:1, and don't lie on one line: deuterium's slope up to 200 °C is 0.89 eV, and H's from 300 °C is 1.29. In crystalline ZnO, where we set no bar as measured slopes disagree, HSE06's diffusivity at 300 °C was about 85 times two measured ones, which traps may lower. Models of films' anneals and transistors' drift that were built on like calculations have missed their tests against measurements.", "cell": {"atoms": "In12 Ga12 Zn48 O84", "side_Å": 12.43, "film's_density_g/cm³": 5.7}, "site": "cell 2, site 98, an O that was chosen at random, apart from its cell's others", "charges": [{"charge": "+1", "start": {"hydrogen_is": "a hydroxyl", "hydrogen": [{"nearest_O_Å": 0.979, "next_O_Å": 1.88, "between_those_O_Å": 2.83, "nearest_O's_metals": "Ga at 1.99 Å (5 O), Zn at 2.01 Å (4 O), Zn at 2.18 Å (5 O)", "Bader_charge_e": 0.6}]}, "search": "23 relaxations at neighbouring places, 29 NEBs and 32 saddles", "hops": [{"hop": "the proton moves to another O", "saddles_on_the_way": 4, "at_the_highest": "a rearrangement on the way", "H_moves_Å": [3.26], "film's_change": {"furthest_move": "Zn by 1.16 Å", "move_over_0.5_Å": "4 Zn and 1 O", "bonds_broken": "1 In–O and 4 Zn–O", "bonds_made": "4 Zn–O"}, "saddle": {"its_unstable_mode_moves_most": "H", "hydrogen": [{"nearest_O_Å": 0.976, "next_O_Å": 1.85, "between_those_O_Å": 2.66, "nearest_O's_metals": "Zn at 1.91 Å (4 O), Zn at 2.01 Å (4 O), Zn at 2.48 Å (4 O)", "Bader_charge_e": 0.58}], "atoms_within_3.5_Å_of_the_moving_H_xyz": "H 0.00 0.00 0.00; O 0.94 -0.16 0.23; O -1.39 1.11 0.50; Zn 0.56 0.42 2.01; Zn -1.27 1.06 -1.58; Zn 1.16 2.20 -0.51; Zn 1.39 -2.11 0.29; O 0.68 1.28 -2.14; O -1.35 -0.70 -2.40; O -0.40 -1.00 2.90; In 0.70 -0.91 -2.87; Zn -1.37 -2.36 1.77; Zn -3.05 0.23 1.12; O 0.36 2.53 2.03; O 1.94 -2.11 -1.56; O -2.81 -1.62 0.62; O -0.13 -3.28 0.52; Zn -2.62 -1.73 -1.43", "imaginary_wavenumber_cm⁻¹": 70}, "end": {"hydrogen_is": "a hydroxyl", "hydrogen": [{"nearest_O_Å": 1.006, "next_O_Å": 1.61, "between_those_O_Å": 2.61, "nearest_O's_metals": "Zn at 1.89 Å (4 O), Zn at 2.07 Å (4 O), In at 2.25 Å (6 O)", "Bader_charge_e": 0.62}]}, "end_over_the_start_eV": {"r²SCAN": -0.44, "HSE06": -0.52, "DD-PBE0": -0.53, "HISS": -0.61}, "barrier_eV": {"r²SCAN": 0.61, "HSE06": 0.58, "DD-PBE0": 0.58, "HISS": 0.57, "HSE06, relaxed": 0.58}, "barrier's_range_across_methods": {"eV": 0.03, "percent_of_their_mean": 6}, "zero-point_change_eV": -0.02, "other_saddles_that_slow_it": [{"over_r²SCAN's_highest_eV": {"r²SCAN": -0.11, "HSE06": -0.07, "DD-PBE0": -0.06, "HISS": 0.0}, "imaginary_wavenumber_cm⁻¹": 147, "zero-point_change_eV": -0.04, "prefactor_THz": {"100 °C": 29.0, "250 °C": 26.0, "400 °C": 26.0}}], "rates": {"100 °C": {"prefactor_THz": 25.0, "log10_of_the_rate_per_second": {"r²SCAN": 5.2, "HSE06": 5.6, "DD-PBE0": 5.6, "HISS": 5.4, "HSE06, relaxed": 5.6}, "range_in_decades": 0.4, "H's_rate_over_D's": 1.0}, "250 °C": {"prefactor_THz": 25.0, "log10_of_the_rate_per_second": {"r²SCAN": 7.5, "HSE06": 7.7, "DD-PBE0": 7.7, "HISS": 7.6, "HSE06, relaxed": 7.8}, "range_in_decades": 0.3, "H's_rate_over_D's": 1.0}, "400 °C": {"prefactor_THz": 25.0, "log10_of_the_rate_per_second": {"r²SCAN": 8.8, "HSE06": 9.0, "DD-PBE0": 9.0, "HISS": 8.8, "HSE06, relaxed": 9.0}, "range_in_decades": 0.2, "H's_rate_over_D's": 1.0}}, "notes": ["At the end, relaxing in HSE06 led to another structure, with a move of 0.7 Å, so that has no value.", "Its rates, and H's over D's (in r²SCAN), count the other saddle given too, while the barrier and the prefactor beside them are those of r²SCAN's highest alone. A height over it is from single points at both saddles, as the search left them, with spin tested only at a narrow gap. Relaxed HSE06 takes HSE06's."]}, {"hop": "the proton moves to another O", "saddles_on_the_way": 1, "H_moves_Å": [2.15], "film's_change": {"furthest_move": "O by 0.89 Å", "move_over_0.5_Å": "1 O and 1 Zn", "bonds_broken": "1 In–O and 1 Zn–O"}, "saddle": {"its_unstable_mode_moves_most": "H", "hydrogen": [{"nearest_O_Å": 1.244, "next_O_Å": 1.26, "between_those_O_Å": 2.5, "nearest_O's_metals": "Zn at 1.92 Å (4 O), Zn at 1.99 Å (4 O), In at 2.26 Å (6 O)", "Bader_charge_e": 0.61}], "atoms_within_3.5_Å_of_the_moving_H_xyz": "H 0.00 0.00 0.00; O 0.09 -0.66 -1.05; O -0.22 0.68 1.04; Zn 0.07 1.10 -1.96; Zn -1.39 -1.88 -0.84; Zn 1.38 0.10 2.07; Zn -1.98 -0.05 1.73; O 2.61 -0.15 0.70; O -1.65 -1.85 1.22; O -1.40 2.16 -1.37; O 2.00 1.12 -1.81; Zn 2.35 1.81 -0.01; In 1.97 -1.08 -2.24; Ga -0.40 2.32 2.26; Zn -0.15 -2.62 2.26", "imaginary_wavenumber_cm⁻¹": 1182}, "end": {"hydrogen_is": "a hydroxyl", "hydrogen": [{"nearest_O_Å": 0.978, "next_O_Å": 2.23, "between_those_O_Å": 3.0, "nearest_O's_metals": "Zn at 1.97 Å (4 O), Zn at 2.07 Å (4 O), In at 2.23 Å (6 O)", "Bader_charge_e": 0.6}]}, "end_over_the_start_eV": {"r²SCAN": 0.57, "HSE06": 0.56, "DD-PBE0": 0.57, "HISS": 0.59, "HSE06, relaxed": 0.56}, "barrier_eV": {"r²SCAN": 0.92, "HSE06": 0.97, "DD-PBE0": 0.99, "HISS": 1.09, "HSE06, relaxed": 0.97}, "barrier's_range_across_methods": {"eV": 0.17, "percent_of_their_mean": 17}, "zero-point_change_eV": -0.14, "rates": {"100 °C": {"prefactor_THz": 1100.0, "log10_of_the_rate_per_second": {"r²SCAN": 2.7, "HSE06": 2.0, "DD-PBE0": 1.7, "HISS": 0.4, "HSE06, relaxed": 2.0}, "range_in_decades": 2.3, "H's_rate_over_D's": 6.1}, "250 °C": {"prefactor_THz": 220.0, "log10_of_the_rate_per_second": {"r²SCAN": 5.5, "HSE06": 5.0, "DD-PBE0": 4.8, "HISS": 3.9, "HSE06, relaxed": 5.0}, "range_in_decades": 1.6, "H's_rate_over_D's": 3.4}, "400 °C": {"prefactor_THz": 100.0, "log10_of_the_rate_per_second": {"r²SCAN": 7.2, "HSE06": 6.8, "DD-PBE0": 6.6, "HISS": 5.9, "HSE06, relaxed": 6.8}, "range_in_decades": 1.3, "H's_rate_over_D's": 2.6}}}, {"hop": "the proton moves to another O", "saddles_on_the_way": 1, "H_moves_Å": [1.04], "film's_change": {"furthest_move": "Zn by 1.85 Å", "move_over_0.5_Å": "6 Zn and 6 O", "bonds_broken": "3 In–O and 5 Zn–O", "bonds_made": "7 Zn–O"}, "saddle": {"its_unstable_mode_moves_most": "Zn", "hydrogen": [{"nearest_O_Å": 0.988, "next_O_Å": 1.76, "between_those_O_Å": 2.67, "nearest_O's_metals": "Zn at 2.13 Å (4 O), In at 2.21 Å (5 O), Zn at 2.33 Å (4 O), In at 2.45 Å (6 O)", "Bader_charge_e": 0.59}], "atoms_within_3.5_Å_of_the_moving_H_xyz": "H 0.00 0.00 0.00; O -0.09 0.43 -0.89; O 0.99 -0.70 1.27; Zn 1.70 -1.04 -0.55; Zn -2.03 0.81 -0.09; O -0.05 1.96 1.54; In 0.89 2.35 -0.38; Zn -0.69 -1.64 1.98; O -2.24 -0.58 1.32; Ga 0.88 0.81 2.63; O -2.83 -0.44 -1.38; In -1.28 -0.17 -2.94; O 1.28 -2.56 -1.62; O -2.21 2.63 -0.46", "imaginary_wavenumber_cm⁻¹": 67}, "end": {"hydrogen_is": "a hydroxyl", "hydrogen": [{"nearest_O_Å": 0.976, "next_O_Å": 1.92, "between_those_O_Å": 2.81, "nearest_O's_metals": "Zn at 2.03 Å (4 O), In at 2.23 Å (5 O), In at 2.30 Å (6 O)", "Bader_charge_e": 0.58}]}, "end_over_the_start_eV": {"r²SCAN": 0.18, "HSE06": 0.12, "DD-PBE0": 0.12, "HISS": 0.13, "HSE06, relaxed": 0.11}, "barrier_eV": {"r²SCAN": 1.03, "HSE06": 1.03, "DD-PBE0": 1.04, "HISS": 1.09, "HSE06, relaxed": 1.02}, "barrier's_range_across_methods": {"eV": 0.07, "percent_of_their_mean": 6}, "zero-point_change_eV": -0.03, "rates": {"100 °C": {"prefactor_THz": 100.0, "log10_of_the_rate_per_second": {"r²SCAN": 0.1, "HSE06": 0.1, "DD-PBE0": -0.1, "HISS": -0.7, "HSE06, relaxed": 0.2}, "range_in_decades": 0.9, "H's_rate_over_D's": 1.0}, "250 °C": {"prefactor_THz": 97.0, "log10_of_the_rate_per_second": {"r²SCAN": 4.1, "HSE06": 4.1, "DD-PBE0": 4.0, "HISS": 3.5, "HSE06, relaxed": 4.1}, "range_in_decades": 0.6, "H's_rate_over_D's": 1.0}, "400 °C": {"prefactor_THz": 95.0, "log10_of_the_rate_per_second": {"r²SCAN": 6.3, "HSE06": 6.3, "DD-PBE0": 6.2, "HISS": 5.8, "HSE06, relaxed": 6.3}, "range_in_decades": 0.5, "H's_rate_over_D's": 1.0}}}]}, {"charge": "−1", "start": {"hydrogen_is": "H on metal", "hydrogen": [{"nearest_O_Å": 2.504, "its_metals": "Zn at 1.70 Å (3 O), In at 1.91 Å (5 O)", "Bader_charge_e": -0.47}]}, "search": "22 relaxations at neighbouring places, 14 NEBs and 16 saddles", "ionising": "It can give electrons to the conduction band, as it becomes a hydroxyl. In r²SCAN the lowest such way found has its top 1.12 eV over the start. That is only an upper bound, and has no rate, since the band lies well over its true edge at this k-point. That way is lower than any hop that was found at this charge, so in r²SCAN it would probably ionise first.", "hops": [{"hop": "H moves among the metals", "saddles_on_the_way": 2, "H_moves_Å": [2.56], "film's_change": {"furthest_move": "O by 1.61 Å", "move_over_0.5_Å": "6 O and 4 Zn", "bonds_broken": "1 In–O and 4 Zn–O", "bonds_made": "1 In–O and 4 Zn–O"}, "saddle": {"its_unstable_mode_moves_most": "H", "hydrogen": [{"nearest_O_Å": 2.168, "its_metals": "In at 1.70 Å (4 O), Zn at 1.80 Å (4 O)", "Bader_charge_e": -0.36}], "atoms_within_3.5_Å_of_the_moving_H_xyz": "H 0.00 0.00 0.00; In -1.06 -0.61 -1.18; Zn 1.29 -0.33 1.21; O 0.66 1.56 1.36; O 2.27 -0.85 -0.57; O -2.68 -0.32 0.29; Zn -1.19 2.01 1.67; O 0.39 -1.01 -2.73; O 0.60 -1.92 2.16; Zn 1.78 2.41 0.14; O -2.08 0.70 -2.50; In 2.21 0.09 -2.54; O 2.07 2.11 -1.73; O -1.62 0.66 3.02", "imaginary_wavenumber_cm⁻¹": 135}, "end": {"hydrogen_is": "H on metal", "hydrogen": [{"nearest_O_Å": 2.316, "its_metals": "In at 1.76 Å (4 O), Zn at 2.04 Å (4 O)", "Bader_charge_e": -0.41}]}, "end_over_the_start_eV": {"r²SCAN": 0.92, "HSE06": 0.97, "DD-PBE0": 0.99, "HISS": 1.12, "HSE06, relaxed": 0.97}, "barrier_eV": {"r²SCAN": 1.29, "HSE06": 1.31, "DD-PBE0": 1.32, "HISS": 1.39, "HSE06, relaxed": 1.3}, "barrier's_range_across_methods": {"eV": 0.1, "percent_of_their_mean": 8}, "zero-point_change_eV": -0.01, "rates": {"100 °C": {"prefactor_THz": 16.0, "log10_of_the_rate_per_second": {"r²SCAN": -4.2, "HSE06": -4.5, "DD-PBE0": -4.7, "HISS": -5.6, "HSE06, relaxed": -4.4}, "range_in_decades": 1.4, "H's_rate_over_D's": 1.0}, "250 °C": {"prefactor_THz": 18.0, "log10_of_the_rate_per_second": {"r²SCAN": 0.8, "HSE06": 0.6, "DD-PBE0": 0.5, "HISS": -0.1, "HSE06, relaxed": 0.7}, "range_in_decades": 1.0, "H's_rate_over_D's": 1.1}, "400 °C": {"prefactor_THz": 20.0, "log10_of_the_rate_per_second": {"r²SCAN": 3.6, "HSE06": 3.5, "DD-PBE0": 3.4, "HISS": 2.9, "HSE06, relaxed": 3.5}, "range_in_decades": 0.8, "H's_rate_over_D's": 1.1}}}]}], "note_on_the_runs": "A run of rough relaxations has up to four, with the time of all and the steps of the longest.", "run_times": ["rough r²SCAN relaxations of a search, in our DFT code, 12 runs (157 atoms): 110 to 552 s each on 8 vCPUs (AMD EPYC).", "rough r²SCAN bands, with their saddles and descents, in our DFT code, 43 runs (157 atoms): 101 to 2,723 s each on 8 vCPUs (AMD EPYC, Intel Xeon).", "r²SCAN saddle search and single point, in our DFT code, 5 runs (157 atoms): 226 to 440 s each on 8 vCPUs (AMD EPYC, Intel Xeon).", "single points in HSE06, DD-PBE0, HISS, with the search for lower states, in our DFT code, 8 runs (157 atoms): 36 to 56 s each on one H200.", "HSE06 saddle search and single point, in our DFT code, 4 runs (157 atoms): 23 to 37 s each on one H200.", "r²SCAN relaxation and single point, in our DFT code, 4 runs (157 atoms): 186 to 265 s each on 8 vCPUs (AMD EPYC).", "HSE06 relaxation and single point, in our DFT code, 4 runs (157 atoms): 25 to 28 s each on one H200.", "the whole cell's rough r²SCAN force constants, by finite differences, in our DFT code, 6 runs (157 atoms): 131 to 167 s each on one H200.", "the whole cell's rough r²SCAN force constants, by finite differences, in our DFT code, 2 runs (157 atoms): 166 to 169 s each on one H100.", "single points in r²SCAN, HSE06, DD-PBE0, HISS, with the search for lower states, in our DFT code, 3 runs (157 atoms): 41 to 65 s each on one H100."]}